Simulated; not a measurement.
{"material": "amorphous Y₀.₈Mg₀.₂O₁.₄ on GaN", "family": "amorphous insulators on GaN and silicon carbide", "design": {"channel": "GaN", "host": "Y", "guest": "Mg", "share": 0.2, "nitrogen": 0}, "what": "one periodic stack of partly crystallised Y₀.₈Mg₀.₂O₁.₄ and GaN(0001), with two interfaces", "formula": "Ga120Mg9Y36H18N120O72", "method": "Quenched from the melt with the learned potential PET-MAD, and partly relaxed in r²SCAN with the channel's inner planes held. The barriers use this stack's line-up, HSE06 edges for the channel, and dielectric-dependent PBE0 edges for the vibrating glass. The channel is two mirrored halves, whose backs are capped with hydrogen and face each other across a gap.", "check_against_measurements": {"summary": "Barriers for holes were compared with 18 photoemission values from three groups, mostly of simple oxides on GaN. A change of insulator within one group's values was 0.63 eV off, against 1.03 eV for predicting no change, but among the metal oxides alone it was hardly better than predicting no change. Barriers for electrons failed the same check (1.6 eV off, no better than no change), and oxynitrides, the interface's own dipole and the other properties are unchecked.", "properties": {"barrier for holes": {"bar": "missed, with an error in a change of 0.63 eV, where 0.5 was allowed and predicting no change gives 1.03", "least_change_taken_as_resolved": "0.65 eV"}}, "failed": {"barrier for electrons": "an error in a change of 1.63 eV, against a bar of 0.50 and 1.60 for predicting no change"}}, "known_limit": "Against 12 measured cases on GaN and SiC, ten of this method's conduction edges were within about 0.8 eV, as often high as low. MgO's was about 3 eV too low, and that of an oxide of Al and Ti 1.5 eV too high. So a change in the barrier for electrons between insulators was no better than predicting none.", "caveats": ["By our own rule, a cell is partly crystallised if its cations' strongest Bragg peak is over half a perfect crystal's. Glassy ones have 0.15 to 0.4 of it, and some lie between.", "The hybrid's gaps of these glasses can miss those of real films by about 2 eV either way. Silica's is 9.9 eV against a measured 8.9 (Afanas'ev and Stesmans, 2000), and MgO's barriers on GaN are 2.3 eV for holes and 0.1 for electrons, against a measured 1.2 and 2.8 (Supardan and colleagues, 2019)."], "quench_ps": 13.8, "partly_crystallised": true, "strongest_bragg_peak_of_the_cations": 0.555, "barriers_ev": {"electrons": 1.05, "holes": 1.608}, "r2scan_gap_at_one_k_point_ev": 1.609, "largest_force_left_ev_angstrom": 0.472, "structure_from_learned_potential": {"lattice_angstrom": [[9.567, 5.524, 0.0], [-9.567, 5.524, 0.0], [0.0, 0.0, 47.72]], "sites_fractional": [["Ga", 0.0047, 0.5025, 0.5889], ["Ga", 0.1603, 0.8403, 0.5884], ["Ga", 0.9926, 0.9989, 0.5866], ["Ga", 0.1718, 0.3334, 0.5902], ["Ga", 0.3328, 0.6673, 0.5889], ["Ga", 0.3345, 0.1667, 0.5881], ["Ga", 0.5002, 0.5016, 0.589], ["Ga", 0.6647, 0.8364, 0.589], ["Ga", 0.4946, 0.9968, 0.5879], ["Ga", 0.6668, 0.3312, 0.5884], ["Ga", 0.8327, 0.668, 0.5882], ["Ga", 0.8323, 0.1644, 0.5894], ["N", 0.1667, 0.6723, 0.5755], ["N", 0.3314, 0.001, 0.574], ["N", 0.1666, 0.1665, 0.575], ["N", 0.3335, 0.5006, 0.5751], ["N", 0.4977, 0.8324, 0.5745], ["N", 0.5019, 0.3352, 0.5752], ["N", 0.665, 0.6679, 0.5751], ["N", 0.8282, 0.001, 0.5736], ["N", 0.6654, 0.1646, 0.5754], ["N", 0.8342, 0.4988, 0.5754], ["N", 0.9945, 0.8333, 0.5736], ["N", 0.0019, 0.3323, 0.5762], ["Ga", 0.1669, 0.6677, 0.5343], ["Ga", 0.333, 0.0, 0.5335], ["Ga", 0.1669, 0.1671, 0.534], ["Ga", 0.3332, 0.5, 0.5342], ["Ga", 0.4999, 0.8329, 0.5339], ["Ga", 0.5004, 0.3339, 0.534], ["Ga", 0.6664, 0.6671, 0.5341], ["Ga", 0.8321, 0.0, 0.5334], ["Ga", 0.6668, 0.1662, 0.5341], ["Ga", 0.8337, 0.4999, 0.5341], ["Ga", 0.9994, 0.8331, 0.5333], ["Ga", 0.0005, 0.3329, 0.5346], ["N", 0.0, 0.5, 0.5201], ["N", 0.1667, 0.8333, 0.5201], ["N", 0.0, 0.0, 0.5201], ["N", 0.1667, 0.3333, 0.5201], ["N", 0.3333, 0.6667, 0.5201], ["N", 0.3333, 0.1667, 0.5201], ["N", 0.5, 0.5, 0.5201], ["N", 0.6667, 0.8333, 0.5201], ["N", 0.5, 0.0, 0.5201], ["N", 0.6667, 0.3333, 0.5201], ["N", 0.8333, 0.6667, 0.5201], ["N", 0.8333, 0.1667, 0.5201], ["Ga", 0.0, 0.5, 0.4791], ["Ga", 0.1667, 0.8333, 0.4791], ["Ga", 0.0, 0.0, 0.4791], ["Ga", 0.1667, 0.3333, 0.4791], ["Ga", 0.3333, 0.6667, 0.4791], ["Ga", 0.3333, 0.1667, 0.4791], ["Ga", 0.5, 0.5, 0.4791], ["Ga", 0.6667, 0.8333, 0.4791], ["Ga", 0.5, 0.0, 0.4791], ["Ga", 0.6667, 0.3333, 0.4791], ["Ga", 0.8333, 0.6667, 0.4791], ["Ga", 0.8333, 0.1667, 0.4791], ["N", 0.1667, 0.6667, 0.4657], ["N", 0.3333, 1.0, 0.4657], ["N", 0.1667, 0.1667, 0.4657], ["N", 0.3333, 0.5, 0.4657], ["N", 0.5, 0.8333, 0.4657], ["N", 0.5, 0.3333, 0.4657], ["N", 0.6667, 0.6667, 0.4657], ["N", 0.8333, 1.0, 0.4657], ["N", 0.6667, 0.1667, 0.4657], ["N", 0.8333, 0.5, 0.4657], ["N", 0.0, 0.8333, 0.4657], ["N", 1.0, 0.3333, 0.4657], ["Ga", 0.1667, 0.6667, 0.4247], ["Ga", 0.3333, 1.0, 0.4247], ["Ga", 0.1667, 0.1667, 0.4247], ["Ga", 0.3333, 0.5, 0.4247], ["Ga", 0.5, 0.8333, 0.4247], ["Ga", 0.5, 0.3333, 0.4247], ["Ga", 0.6667, 0.6667, 0.4247], ["Ga", 0.8333, 1.0, 0.4247], ["Ga", 0.6667, 0.1667, 0.4247], ["Ga", 0.8333, 0.5, 0.4247], ["Ga", 0.0, 0.8333, 0.4247], ["Ga", 1.0, 0.3333, 0.4247], ["N", 0.0, 0.5, 0.4113], ["N", 0.1667, 0.8333, 0.4113], ["N", 0.0, 0.0, 0.4113], ["N", 0.1667, 0.3333, 0.4113], ["N", 0.3333, 0.6667, 0.4113], ["N", 0.3333, 0.1667, 0.4113], ["N", 0.5, 0.5, 0.4113], ["N", 0.6667, 0.8333, 0.4113], ["N", 0.5, 0.0, 0.4113], ["N", 0.6667, 0.3333, 0.4113], ["N", 0.8333, 0.6667, 0.4113], ["N", 0.8333, 0.1667, 0.4113], ["Ga", 0.0, 0.5, 0.3703], ["Ga", 0.1667, 0.8333, 0.3703], ["Ga", 0.0, 0.0, 0.3703], ["Ga", 0.1667, 0.3333, 0.3703], ["Ga", 0.3333, 0.6667, 0.3703], ["Ga", 0.3333, 0.1667, 0.3703], ["Ga", 0.5, 0.5, 0.3703], ["Ga", 0.6667, 0.8333, 0.3703], ["Ga", 0.5, 0.0, 0.3703], ["Ga", 0.6667, 0.3333, 0.3703], ["Ga", 0.8333, 0.6667, 0.3703], ["Ga", 0.8333, 0.1667, 0.3703], ["N", 0.1667, 0.6667, 0.3568], ["N", 0.3333, 1.0, 0.3568], ["N", 0.1667, 0.1667, 0.3568], ["N", 0.3333, 0.5, 0.3568], ["N", 0.5, 0.8333, 0.3568], ["N", 0.5, 0.3333, 0.3568], ["N", 0.6667, 0.6667, 0.3568], ["N", 0.8333, 1.0, 0.3568], ["N", 0.6667, 0.1667, 0.3568], ["N", 0.8333, 0.5, 0.3568], ["N", 0.0, 0.8333, 0.3568], ["N", 1.0, 0.3333, 0.3568], ["H", 0.3333, 1.0, 0.3355], ["H", 0.1667, 0.1667, 0.3355], ["H", 0.3333, 0.5, 0.3355], ["H", 0.5, 0.8333, 0.3355], ["H", 0.6667, 0.6667, 0.3355], ["H", 0.6667, 0.1667, 0.3355], ["H", 0.8333, 0.5, 0.3355], ["H", 0.0, 0.8333, 0.3355], ["H", 1.0, 0.3333, 0.3355], ["Ga", 0.0047, 0.5006, 0.0004], ["Ga", 0.1744, 0.8329, 0.9983], ["Ga", 0.0064, 0.9971, 0.9987], ["Ga", 0.1707, 0.333, 0.9972], ["Ga", 0.3362, 0.6653, 0.0012], ["Ga", 0.3373, 0.169, 0.9991], ["Ga", 0.5088, 0.5116, 0.9987], ["Ga", 0.6751, 0.8377, 0.0017], ["Ga", 0.5046, 0.0011, 0.9996], ["Ga", 0.6741, 0.3385, 0.9997], ["Ga", 0.8432, 0.6699, 0.0011], ["Ga", 0.8393, 0.169, 0.0072], ["N", 0.1706, 0.6669, 0.0139], ["N", 0.339, 0.0029, 0.0127], ["N", 0.1701, 0.1665, 0.0127], ["N", 0.3366, 0.498, 0.0129], ["N", 0.5054, 0.8353, 0.0137], ["N", 0.5049, 0.3383, 0.012], ["N", 0.676, 0.6717, 0.0141], ["N", 0.8428, 0.0036, 0.014], ["N", 0.6708, 0.1691, 0.0132], ["N", 0.8385, 0.5012, 0.0142], ["N", 0.0094, 0.8349, 0.0138], ["N", 0.0065, 0.3351, 0.0139], ["Ga", 0.1672, 0.6675, 0.0544], ["Ga", 0.3332, 0.0002, 0.0538], ["Ga", 0.1671, 0.1667, 0.0535], ["Ga", 0.3337, 0.4991, 0.0539], ["Ga", 0.5003, 0.8335, 0.0545], ["Ga", 0.5001, 0.3341, 0.0535], ["Ga", 0.6675, 0.6663, 0.0546], ["Ga", 0.835, 0.9988, 0.0553], ["Ga", 0.6653, 0.1669, 0.055], ["Ga", 0.834, 0.5003, 0.0546], ["Ga", 0.0018, 0.8338, 0.0542], ["Ga", 0.0033, 0.3357, 0.055], ["N", 0.0, 0.5, 0.0678], ["N", 0.1667, 0.8333, 0.0678], ["N", 0.0, 0.0, 0.0678], ["N", 0.1667, 0.3333, 0.0678], ["N", 0.3333, 0.6667, 0.0678], ["N", 0.3333, 0.1667, 0.0678], ["N", 0.5, 0.5, 0.0678], ["N", 0.6667, 0.8333, 0.0678], ["N", 0.5, 0.0, 0.0678], ["N", 0.6667, 0.3333, 0.0678], ["N", 0.8333, 0.6667, 0.0678], ["N", 0.8333, 0.1667, 0.0678], ["Ga", 0.0, 0.5, 0.1088], ["Ga", 0.1667, 0.8333, 0.1088], ["Ga", 0.0, 0.0, 0.1088], ["Ga", 0.1667, 0.3333, 0.1088], ["Ga", 0.3333, 0.6667, 0.1088], ["Ga", 0.3333, 0.1667, 0.1088], ["Ga", 0.5, 0.5, 0.1088], ["Ga", 0.6667, 0.8333, 0.1088], ["Ga", 0.5, 0.0, 0.1088], ["Ga", 0.6667, 0.3333, 0.1088], ["Ga", 0.8333, 0.6667, 0.1088], ["Ga", 0.8333, 0.1667, 0.1088], ["N", 0.1667, 0.6667, 0.1223], ["N", 0.3333, 1.0, 0.1223], ["N", 0.1667, 0.1667, 0.1223], ["N", 0.3333, 0.5, 0.1223], ["N", 0.5, 0.8333, 0.1223], ["N", 0.5, 0.3333, 0.1223], ["N", 0.6667, 0.6667, 0.1223], ["N", 0.8333, 1.0, 0.1223], ["N", 0.6667, 0.1667, 0.1223], ["N", 0.8333, 0.5, 0.1223], ["N", 0.0, 0.8333, 0.1223], ["N", 1.0, 0.3333, 0.1223], ["Ga", 0.1667, 0.6667, 0.1633], ["Ga", 0.3333, 1.0, 0.1633], ["Ga", 0.1667, 0.1667, 0.1633], ["Ga", 0.3333, 0.5, 0.1633], ["Ga", 0.5, 0.8333, 0.1633], ["Ga", 0.5, 0.3333, 0.1633], ["Ga", 0.6667, 0.6667, 0.1633], ["Ga", 0.8333, 1.0, 0.1633], ["Ga", 0.6667, 0.1667, 0.1633], ["Ga", 0.8333, 0.5, 0.1633], ["Ga", 0.0, 0.8333, 0.1633], ["Ga", 1.0, 0.3333, 0.1633], ["N", 0.0, 0.5, 0.1767], ["N", 0.1667, 0.8333, 0.1767], ["N", 0.0, 0.0, 0.1767], ["N", 0.1667, 0.3333, 0.1767], ["N", 0.3333, 0.6667, 0.1767], ["N", 0.3333, 0.1667, 0.1767], ["N", 0.5, 0.5, 0.1767], ["N", 0.6667, 0.8333, 0.1767], ["N", 0.5, 0.0, 0.1767], ["N", 0.6667, 0.3333, 0.1767], ["N", 0.8333, 0.6667, 0.1767], ["N", 0.8333, 0.1667, 0.1767], ["Ga", 0.0, 0.5, 0.2177], ["Ga", 0.1667, 0.8333, 0.2177], ["Ga", 0.0, 0.0, 0.2177], ["Ga", 0.1667, 0.3333, 0.2177], ["Ga", 0.3333, 0.6667, 0.2177], ["Ga", 0.3333, 0.1667, 0.2177], ["Ga", 0.5, 0.5, 0.2177], ["Ga", 0.6667, 0.8333, 0.2177], ["Ga", 0.5, 0.0, 0.2177], ["Ga", 0.6667, 0.3333, 0.2177], ["Ga", 0.8333, 0.6667, 0.2177], ["Ga", 0.8333, 0.1667, 0.2177], ["N", 0.1667, 0.6667, 0.2311], ["N", 0.3333, 1.0, 0.2311], ["N", 0.1667, 0.1667, 0.2311], ["N", 0.3333, 0.5, 0.2311], ["N", 0.5, 0.8333, 0.2311], ["N", 0.5, 0.3333, 0.2311], ["N", 0.6667, 0.6667, 0.2311], ["N", 0.8333, 1.0, 0.2311], ["N", 0.6667, 0.1667, 0.2311], ["N", 0.8333, 0.5, 0.2311], ["N", 0.0, 0.8333, 0.2311], ["N", 1.0, 0.3333, 0.2311], ["H", 0.3333, 1.0, 0.2525], ["H", 0.1667, 0.1667, 0.2525], ["H", 0.3333, 0.5, 0.2525], ["H", 0.5, 0.8333, 0.2525], ["H", 0.6667, 0.6667, 0.2525], ["H", 0.6667, 0.1667, 0.2525], ["H", 0.8333, 0.5, 0.2525], ["H", 0.0, 0.8333, 0.2525], ["H", 1.0, 0.3333, 0.2525], ["O", 0.3882, 0.8908, 0.6875], ["O", 0.042, 0.6816, 0.7273], ["Y", 0.6385, 0.1145, 0.6548], ["O", 0.128, 0.182, 0.8897], ["Y", 0.8794, 0.5856, 0.8726], ["O", 0.4838, 0.6182, 0.6802], ["O", 0.5852, 0.0863, 0.8175], ["Mg", 0.7361, 0.7493, 0.7619], ["O", 0.8234, 0.6539, 0.6265], ["O", 0.5914, 0.7593, 0.8993], ["Y", 0.0516, 0.3246, 0.8818], ["O", 0.9719, 0.0023, 0.6243], ["O", 0.8999, 0.8638, 0.904], ["O", 0.724, 0.0789, 0.7421], ["Y", 0.8697, 0.0326, 0.7141], ["O", 0.5484, 0.1945, 0.6866], ["O", 0.6073, 0.7462, 0.7941], ["Y", 0.2348, 0.1672, 0.7649], ["O", 0.0016, 0.4909, 0.9625], ["Mg", 0.3601, 0.0516, 0.6998], ["Y", 0.9764, 0.8115, 0.7044], ["O", 0.4634, 0.4826, 0.8555], ["O", 0.8736, 0.1461, 0.86], ["Y", 0.5134, 0.8242, 0.9417], ["Y", 0.3904, 0.6187, 0.7671], ["O", 0.8483, 0.1384, 0.8012], ["Y", 0.2441, 0.8394, 0.7537], ["O", 0.6963, 0.8584, 0.9636], ["O", 0.2018, 0.5009, 0.7919], ["Y", 0.5469, 0.4859, 0.7159], ["O", 0.3644, 0.8248, 0.9104], ["O", 0.867, 0.6758, 0.9624], ["O", 0.1308, 0.2072, 0.7987], ["O", 0.3114, 0.0492, 0.7388], ["Y", 0.503, 0.7934, 0.703], ["O", 0.0042, 0.97, 0.9608], ["O", 0.3413, 0.6669, 0.9629], ["Y", 0.0142, 0.3275, 0.6521], ["O", 0.6969, 0.9943, 0.6837], ["O", 0.4136, 0.856, 0.7806], ["Y", 0.8371, 0.4938, 0.6497], ["O", 0.0667, 0.1846, 0.7403], ["O", 0.688, 0.5184, 0.6785], ["O", 0.8045, 0.658, 0.789], ["Y", 0.3719, 0.0177, 0.9307], ["O", 0.1665, 0.9569, 0.6851], ["Mg", 0.8555, 0.51, 0.9444], ["O", 0.8429, 0.8594, 0.6794], ["O", 0.9582, 0.4002, 0.7384], ["Y", 0.2003, 0.3224, 0.7068], ["O", 0.3043, 0.6808, 0.7332], ["Y", 0.6317, 0.589, 0.8198], ["Y", 0.7302, 0.2685, 0.7176], ["Y", 0.4725, 0.2843, 0.8636], ["O", 0.1765, 0.9739, 0.9149], ["O", 0.3133, 0.7487, 0.8405], ["O", 0.3432, 0.1755, 0.9596], ["Y", 0.1456, 0.1452, 0.9357], ["O", 0.5822, 0.6906, 0.7361], ["O", 0.3274, 0.6654, 0.6276], ["Mg", 0.6003, 0.5983, 0.8824], ["O", 0.6875, 0.3547, 0.9613], ["O", 0.9727, 0.4472, 0.8576], ["O", 0.3557, 0.4032, 0.7469], ["Y", 0.8942, 0.5386, 0.7624], ["O", 0.0447, 0.7538, 0.8469], ["O", 0.1918, 0.3415, 0.6293], ["O", 0.1685, 0.4756, 0.6845], ["O", 0.515, 0.0011, 0.9611], ["Y", 0.5294, 0.368, 0.9395], ["O", 0.341, 0.1725, 0.6269], ["Y", 0.3631, 0.9486, 0.8194], ["O", 0.2159, 0.9818, 0.7924], ["Y", 0.7424, 0.7302, 0.9368], ["O", 0.6663, 0.3191, 0.6284], ["O", 0.6931, 0.4286, 0.7386], ["O", 0.3265, 0.0739, 0.8517], ["Y", 0.2915, 0.8197, 0.6468], ["O", 0.3685, 0.3069, 0.6896], ["Mg", 0.3432, 0.523, 0.6478], ["O", 0.9011, 0.8767, 0.7404], ["Mg", 0.8278, 0.9913, 0.6489], ["O", 0.747, 0.6996, 0.8548], ["Mg", 0.0359, 0.8248, 0.9383], ["O", 0.9836, 0.6325, 0.9141], ["O", 0.5447, 0.5496, 0.9607], ["Y", 0.1261, 0.977, 0.872], ["O", 0.0101, 0.499, 0.6279], ["Y", 0.676, 0.6871, 0.6519], ["O", 0.1521, 0.8703, 0.6264], ["O", 0.6692, 0.8459, 0.6273], ["Mg", 0.9812, 0.1231, 0.8246], ["Y", 0.018, 0.3024, 0.774], ["O", 0.6865, 0.4023, 0.847], ["O", 0.0263, 0.1596, 0.6797], ["Y", 0.0061, 0.8328, 0.8075], ["Y", 0.6438, 0.9834, 0.7833], ["O", 0.8403, 0.3294, 0.6781], ["Y", 0.1102, 0.5862, 0.82], ["O", 0.4703, 0.2171, 0.9055], ["O", 0.2112, 0.5234, 0.8988], ["Y", 0.4962, 0.3271, 0.6534], ["O", 0.6834, 0.5333, 0.9095], ["O", 0.1529, 0.309, 0.9598], ["O", 0.4984, 0.5016, 0.6285], ["O", 0.909, 0.415, 0.7982], ["Y", 0.3761, 0.6944, 0.8774], ["Y", 0.7862, 0.267, 0.8306], ["Y", 0.1675, 0.6287, 0.9348], ["O", 0.0838, 0.7044, 0.7869], ["O", 0.8281, 0.1573, 0.6291], ["O", 0.9683, 0.9606, 0.8407], ["Y", 0.1453, 0.0636, 0.649], ["Mg", 0.1145, 0.5566, 0.7157], ["O", 0.474, 0.9845, 0.6264], ["Y", 0.8042, 0.9128, 0.8715], ["O", 0.1905, 0.8264, 0.9598]]}, "structure_after_r2scan": {"lattice_angstrom": [[9.567, 5.524, 0.0], [-9.567, 5.524, 0.0], [0.0, 0.0, 47.72]], "sites_fractional": [["Ga", 0.0002, 0.5015, 0.5886], ["Ga", 0.158, 0.838, 0.5865], ["Ga", 0.9883, 0.9965, 0.5858], ["Ga", 0.1687, 0.3325, 0.5896], ["Ga", 0.3292, 0.6673, 0.5888], ["Ga", 0.3313, 0.1652, 0.5871], ["Ga", 0.4978, 0.5014, 0.5888], ["Ga", 0.662, 0.8342, 0.5891], ["Ga", 0.4907, 0.9952, 0.5879], ["Ga", 0.6633, 0.3302, 0.5885], ["Ga", 0.8292, 0.6662, 0.5882], ["Ga", 0.8283, 0.1628, 0.5888], ["N", 0.1632, 0.6695, 0.5749], ["N", 0.3299, 0.0004, 0.5733], ["N", 0.163, 0.165, 0.5747], ["N", 0.3312, 0.5006, 0.5751], ["N", 0.4954, 0.8317, 0.5747], ["N", 0.4992, 0.3348, 0.5751], ["N", 0.6628, 0.667, 0.5749], ["N", 0.8241, 0.9994, 0.5733], ["N", 0.6617, 0.1635, 0.5754], ["N", 0.8306, 0.4975, 0.5753], ["N", 0.9902, 0.831, 0.5731], ["N", 0.9986, 0.3314, 0.5762], ["Ga", 0.1665, 0.6671, 0.534], ["Ga", 0.3334, 0.0002, 0.5332], ["Ga", 0.1664, 0.167, 0.5338], ["Ga", 0.3331, 0.5002, 0.5342], ["Ga", 0.4996, 0.833, 0.5341], ["Ga", 0.5004, 0.3341, 0.534], ["Ga", 0.6662, 0.6671, 0.5342], ["Ga", 0.8314, 0.9997, 0.5333], ["Ga", 0.6661, 0.1661, 0.5341], ["Ga", 0.8331, 0.4998, 0.5341], ["Ga", 0.9984, 0.8326, 0.533], ["Ga", 0.0002, 0.3328, 0.5345], ["N", 0.0, 0.5, 0.5201], ["N", 0.1667, 0.8333, 0.5201], ["N", 0.0, 0.0, 0.5201], ["N", 0.1667, 0.3333, 0.5201], ["N", 0.3333, 0.6667, 0.5201], ["N", 0.3333, 0.1667, 0.5201], ["N", 0.5, 0.5, 0.5201], ["N", 0.6667, 0.8333, 0.5201], ["N", 0.5, 0.0, 0.5201], ["N", 0.6667, 0.3333, 0.5201], ["N", 0.8333, 0.6667, 0.5201], ["N", 0.8333, 0.1667, 0.5201], ["Ga", 0.0, 0.5, 0.4791], ["Ga", 0.1667, 0.8333, 0.4791], ["Ga", 0.0, 0.0, 0.4791], ["Ga", 0.1667, 0.3333, 0.4791], ["Ga", 0.3333, 0.6667, 0.4791], ["Ga", 0.3333, 0.1667, 0.4791], ["Ga", 0.5, 0.5, 0.4791], ["Ga", 0.6667, 0.8333, 0.4791], ["Ga", 0.5, 0.0, 0.4791], ["Ga", 0.6667, 0.3333, 0.4791], ["Ga", 0.8333, 0.6667, 0.4791], ["Ga", 0.8333, 0.1667, 0.4791], ["N", 0.1667, 0.6667, 0.4657], ["N", 0.3333, 1.0, 0.4657], ["N", 0.1667, 0.1667, 0.4657], ["N", 0.3333, 0.5, 0.4657], ["N", 0.5, 0.8333, 0.4657], ["N", 0.5, 0.3333, 0.4657], ["N", 0.6667, 0.6667, 0.4657], ["N", 0.8333, 1.0, 0.4657], ["N", 0.6667, 0.1667, 0.4657], ["N", 0.8333, 0.5, 0.4657], ["N", 0.0, 0.8333, 0.4657], ["N", 1.0, 0.3333, 0.4657], ["Ga", 0.1667, 0.6667, 0.4247], ["Ga", 0.3333, 1.0, 0.4247], ["Ga", 0.1667, 0.1667, 0.4247], ["Ga", 0.3333, 0.5, 0.4247], ["Ga", 0.5, 0.8333, 0.4247], ["Ga", 0.5, 0.3333, 0.4247], ["Ga", 0.6667, 0.6667, 0.4247], ["Ga", 0.8333, 1.0, 0.4247], ["Ga", 0.6667, 0.1667, 0.4247], ["Ga", 0.8333, 0.5, 0.4247], ["Ga", 0.0, 0.8333, 0.4247], ["Ga", 1.0, 0.3333, 0.4247], ["N", 0.0, 0.5, 0.4113], ["N", 0.1667, 0.8333, 0.4113], ["N", 0.0, 0.0, 0.4113], ["N", 0.1667, 0.3333, 0.4113], ["N", 0.3333, 0.6667, 0.4113], ["N", 0.3333, 0.1667, 0.4113], ["N", 0.5, 0.5, 0.4113], ["N", 0.6667, 0.8333, 0.4113], ["N", 0.5, 0.0, 0.4113], ["N", 0.6667, 0.3333, 0.4113], ["N", 0.8333, 0.6667, 0.4113], ["N", 0.8333, 0.1667, 0.4113], ["Ga", 0.0, 0.5, 0.3703], ["Ga", 0.1667, 0.8333, 0.3703], ["Ga", 0.0, 0.0, 0.3703], ["Ga", 0.1667, 0.3333, 0.3703], ["Ga", 0.3333, 0.6667, 0.3703], ["Ga", 0.3333, 0.1667, 0.3703], ["Ga", 0.5, 0.5, 0.3703], ["Ga", 0.6667, 0.8333, 0.3703], ["Ga", 0.5, 0.0, 0.3703], ["Ga", 0.6667, 0.3333, 0.3703], ["Ga", 0.8333, 0.6667, 0.3703], ["Ga", 0.8333, 0.1667, 0.3703], ["N", 0.1667, 0.6667, 0.3568], ["N", 0.3333, 1.0, 0.3568], ["N", 0.1667, 0.1667, 0.3568], ["N", 0.3333, 0.5, 0.3568], ["N", 0.5, 0.8333, 0.3568], ["N", 0.5, 0.3333, 0.3568], ["N", 0.6667, 0.6667, 0.3568], ["N", 0.8333, 1.0, 0.3568], ["N", 0.6667, 0.1667, 0.3568], ["N", 0.8333, 0.5, 0.3568], ["N", 0.0, 0.8333, 0.3568], ["N", 1.0, 0.3333, 0.3568], ["H", 0.3333, 1.0, 0.3355], ["H", 0.1667, 0.1667, 0.3355], ["H", 0.3333, 0.5, 0.3355], ["H", 0.5, 0.8333, 0.3355], ["H", 0.6667, 0.6667, 0.3355], ["H", 0.6667, 0.1667, 0.3355], ["H", 0.8333, 0.5, 0.3355], ["H", 0.0, 0.8333, 0.3355], ["H", 1.0, 0.3333, 0.3355], ["Ga", 0.0034, 0.4989, 0.0014], ["Ga", 0.1691, 0.8301, 0.9976], ["Ga", 0.0024, 0.9966, 0.0005], ["Ga", 0.1698, 0.3344, 0.9984], ["Ga", 0.3352, 0.6652, 0.9999], ["Ga", 0.332, 0.1661, 0.9988], ["Ga", 0.504, 0.5062, 0.9991], ["Ga", 0.6703, 0.8354, 0.0007], ["Ga", 0.5005, 0.0011, 0.9987], ["Ga", 0.67, 0.3352, 0.9996], ["Ga", 0.8395, 0.6677, 0.0004], ["Ga", 0.8378, 0.1684, 0.0075], ["N", 0.1703, 0.6677, 0.0134], ["N", 0.3338, 0.9998, 0.0121], ["N", 0.1677, 0.1664, 0.0132], ["N", 0.336, 0.4999, 0.0132], ["N", 0.5025, 0.8356, 0.013], ["N", 0.5011, 0.3343, 0.0121], ["N", 0.673, 0.6697, 0.0134], ["N", 0.8369, 0.0007, 0.0141], ["N", 0.6682, 0.1669, 0.013], ["N", 0.835, 0.4995, 0.0138], ["N", 0.0056, 0.8321, 0.0136], ["N", 0.0044, 0.3339, 0.0147], ["Ga", 0.1676, 0.6679, 0.0541], ["Ga", 0.3325, 0.9996, 0.0535], ["Ga", 0.1673, 0.167, 0.054], ["Ga", 0.3338, 0.5001, 0.054], ["Ga", 0.4998, 0.8335, 0.054], ["Ga", 0.4994, 0.3336, 0.0536], ["Ga", 0.6673, 0.6664, 0.0542], ["Ga", 0.8338, 0.9981, 0.0553], ["Ga", 0.6644, 0.1666, 0.0549], ["Ga", 0.8334, 0.5002, 0.0545], ["Ga", 0.0013, 0.8326, 0.0542], ["Ga", 0.0029, 0.3353, 0.0554], ["N", 0.0, 0.5, 0.0678], ["N", 0.1667, 0.8333, 0.0678], ["N", 0.0, 0.0, 0.0678], ["N", 0.1667, 0.3333, 0.0678], ["N", 0.3333, 0.6667, 0.0678], ["N", 0.3333, 0.1667, 0.0678], ["N", 0.5, 0.5, 0.0678], ["N", 0.6667, 0.8333, 0.0678], ["N", 0.5, 0.0, 0.0678], ["N", 0.6667, 0.3333, 0.0678], ["N", 0.8333, 0.6667, 0.0678], ["N", 0.8333, 0.1667, 0.0678], ["Ga", 0.0, 0.5, 0.1088], ["Ga", 0.1667, 0.8333, 0.1088], ["Ga", 0.0, 0.0, 0.1088], ["Ga", 0.1667, 0.3333, 0.1088], ["Ga", 0.3333, 0.6667, 0.1088], ["Ga", 0.3333, 0.1667, 0.1088], ["Ga", 0.5, 0.5, 0.1088], ["Ga", 0.6667, 0.8333, 0.1088], ["Ga", 0.5, 0.0, 0.1088], ["Ga", 0.6667, 0.3333, 0.1088], ["Ga", 0.8333, 0.6667, 0.1088], ["Ga", 0.8333, 0.1667, 0.1088], ["N", 0.1667, 0.6667, 0.1223], ["N", 0.3333, 1.0, 0.1223], ["N", 0.1667, 0.1667, 0.1223], ["N", 0.3333, 0.5, 0.1223], ["N", 0.5, 0.8333, 0.1223], ["N", 0.5, 0.3333, 0.1223], ["N", 0.6667, 0.6667, 0.1223], ["N", 0.8333, 1.0, 0.1223], ["N", 0.6667, 0.1667, 0.1223], ["N", 0.8333, 0.5, 0.1223], ["N", 0.0, 0.8333, 0.1223], ["N", 1.0, 0.3333, 0.1223], ["Ga", 0.1667, 0.6667, 0.1633], ["Ga", 0.3333, 1.0, 0.1633], ["Ga", 0.1667, 0.1667, 0.1633], ["Ga", 0.3333, 0.5, 0.1633], ["Ga", 0.5, 0.8333, 0.1633], ["Ga", 0.5, 0.3333, 0.1633], ["Ga", 0.6667, 0.6667, 0.1633], ["Ga", 0.8333, 1.0, 0.1633], ["Ga", 0.6667, 0.1667, 0.1633], ["Ga", 0.8333, 0.5, 0.1633], ["Ga", 0.0, 0.8333, 0.1633], ["Ga", 1.0, 0.3333, 0.1633], ["N", 0.0, 0.5, 0.1767], ["N", 0.1667, 0.8333, 0.1767], ["N", 0.0, 0.0, 0.1767], ["N", 0.1667, 0.3333, 0.1767], ["N", 0.3333, 0.6667, 0.1767], ["N", 0.3333, 0.1667, 0.1767], ["N", 0.5, 0.5, 0.1767], ["N", 0.6667, 0.8333, 0.1767], ["N", 0.5, 0.0, 0.1767], ["N", 0.6667, 0.3333, 0.1767], ["N", 0.8333, 0.6667, 0.1767], ["N", 0.8333, 0.1667, 0.1767], ["Ga", 0.0, 0.5, 0.2177], ["Ga", 0.1667, 0.8333, 0.2177], ["Ga", 0.0, 0.0, 0.2177], ["Ga", 0.1667, 0.3333, 0.2177], ["Ga", 0.3333, 0.6667, 0.2177], ["Ga", 0.3333, 0.1667, 0.2177], ["Ga", 0.5, 0.5, 0.2177], ["Ga", 0.6667, 0.8333, 0.2177], ["Ga", 0.5, 0.0, 0.2177], ["Ga", 0.6667, 0.3333, 0.2177], ["Ga", 0.8333, 0.6667, 0.2177], ["Ga", 0.8333, 0.1667, 0.2177], ["N", 0.1667, 0.6667, 0.2311], ["N", 0.3333, 1.0, 0.2311], ["N", 0.1667, 0.1667, 0.2311], ["N", 0.3333, 0.5, 0.2311], ["N", 0.5, 0.8333, 0.2311], ["N", 0.5, 0.3333, 0.2311], ["N", 0.6667, 0.6667, 0.2311], ["N", 0.8333, 1.0, 0.2311], ["N", 0.6667, 0.1667, 0.2311], ["N", 0.8333, 0.5, 0.2311], ["N", 0.0, 0.8333, 0.2311], ["N", 1.0, 0.3333, 0.2311], ["H", 0.3333, 1.0, 0.2525], ["H", 0.1667, 0.1667, 0.2525], ["H", 0.3333, 0.5, 0.2525], ["H", 0.5, 0.8333, 0.2525], ["H", 0.6667, 0.6667, 0.2525], ["H", 0.6667, 0.1667, 0.2525], ["H", 0.8333, 0.5, 0.2525], ["H", 0.0, 0.8333, 0.2525], ["H", 1.0, 0.3333, 0.2525], ["O", 0.381, 0.8833, 0.6893], ["O", 0.0262, 0.6793, 0.7268], ["Y", 0.6318, 0.1117, 0.6545], ["O", 0.9583, 0.1386, 0.9066], ["Y", 0.8435, 0.5747, 0.8721], ["O", 0.4737, 0.6116, 0.6801], ["O", 0.5607, 0.0897, 0.8136], ["Mg", 0.7204, 0.749, 0.7621], ["O", 0.814, 0.6481, 0.6266], ["O", 0.5875, 0.7693, 0.9], ["Y", 0.9657, 0.3324, 0.8901], ["O", 0.9625, 0.9978, 0.6233], ["O", 0.8836, 0.8106, 0.9044], ["O", 0.7027, 0.0693, 0.741], ["Y", 0.8547, 0.0264, 0.7136], ["O", 0.5339, 0.1845, 0.687], ["O", 0.5899, 0.7452, 0.7933], ["Y", 0.2025, 0.1542, 0.7633], ["O", 0.9993, 0.4888, 0.9638], ["Mg", 0.3463, 0.0393, 0.6987], ["Y", 0.0096, 0.8503, 0.7091], ["O", 0.4414, 0.4954, 0.8572], ["O", 0.8529, 0.1614, 0.8579], ["Y", 0.507, 0.835, 0.9394], ["Y", 0.3703, 0.6056, 0.767], ["O", 0.8248, 0.1309, 0.801], ["Y", 0.224, 0.8227, 0.7541], ["O", 0.6788, 0.8452, 0.9623], ["O", 0.1756, 0.4894, 0.7913], ["Y", 0.5315, 0.4785, 0.7154], ["O", 0.3378, 0.8083, 0.909], ["O", 0.8574, 0.6677, 0.961], ["O", 0.0947, 0.1812, 0.7968], ["O", 0.2259, 0.003, 0.7328], ["Y", 0.4933, 0.7862, 0.703], ["O", 0.9933, 0.9754, 0.9627], ["O", 0.34, 0.6709, 0.9614], ["Y", 0.0056, 0.3251, 0.651], ["O", 0.6872, 0.9816, 0.6822], ["O", 0.3949, 0.8466, 0.7808], ["Y", 0.8288, 0.4919, 0.6507], ["O", 0.047, 0.1862, 0.7385], ["O", 0.6676, 0.5029, 0.6779], ["O", 0.7895, 0.6591, 0.7892], ["Y", 0.3418, 0.0073, 0.9307], ["O", 0.1701, 0.9338, 0.6779], ["Mg", 0.8487, 0.4959, 0.9463], ["O", 0.8485, 0.8549, 0.6828], ["O", 0.9383, 0.3975, 0.7378], ["Y", 0.1868, 0.3191, 0.7053], ["O", 0.2834, 0.6672, 0.7339], ["Y", 0.6195, 0.5951, 0.8201], ["Y", 0.7162, 0.2647, 0.7169], ["Y", 0.4501, 0.2867, 0.8636], ["O", 0.1524, 0.9862, 0.9139], ["O", 0.2895, 0.7365, 0.8411], ["O", 0.3297, 0.1691, 0.9595], ["Y", 0.112, 0.1502, 0.9368], ["O", 0.5652, 0.6801, 0.7363], ["O", 0.3175, 0.6676, 0.6274], ["Mg", 0.5935, 0.6135, 0.8813], ["O", 0.6784, 0.3427, 0.9609], ["O", 0.9313, 0.4432, 0.855], ["O", 0.3367, 0.3906, 0.7471], ["Y", 0.8734, 0.5351, 0.7614], ["O", 0.02, 0.7411, 0.8446], ["O", 0.1857, 0.3432, 0.6287], ["O", 0.1521, 0.4714, 0.6842], ["O", 0.5002, 0.005, 0.9598], ["Y", 0.5157, 0.3511, 0.9392], ["O", 0.3331, 0.1718, 0.6257], ["Y", 0.3466, 0.9413, 0.8188], ["O", 0.2066, 0.9774, 0.7908], ["Y", 0.7119, 0.7021, 0.937], ["O", 0.6591, 0.3168, 0.6284], ["O", 0.6745, 0.4198, 0.7384], ["O", 0.3069, 0.0693, 0.8515], ["Y", 0.2787, 0.821, 0.6475], ["O", 0.3558, 0.3004, 0.6893], ["Mg", 0.3397, 0.5257, 0.6462], ["O", 0.8953, 0.8875, 0.7452], ["Mg", 0.8226, 0.9906, 0.6486], ["O", 0.7374, 0.714, 0.8537], ["Mg", 0.0165, 0.8358, 0.9397], ["O", 0.9451, 0.5407, 0.9098], ["O", 0.5306, 0.53, 0.9607], ["Y", 0.1104, 0.9292, 0.8705], ["O", 0.9974, 0.4948, 0.6276], ["Y", 0.6756, 0.6865, 0.6537], ["O", 0.1476, 0.8691, 0.6237], ["O", 0.6659, 0.8386, 0.6274], ["Mg", 0.9599, 0.1246, 0.8263], ["Y", 0.9924, 0.2938, 0.773], ["O", 0.6531, 0.4061, 0.8443], ["O", 0.0147, 0.1527, 0.6788], ["Y", 0.991, 0.8384, 0.8055], ["Y", 0.6252, 0.9759, 0.7826], ["O", 0.8271, 0.3195, 0.6775], ["Y", 0.0827, 0.5755, 0.8195], ["O", 0.4491, 0.2055, 0.9042], ["O", 0.182, 0.4979, 0.8967], ["Y", 0.486, 0.3242, 0.6528], ["O", 0.6514, 0.5166, 0.9066], ["O", 0.1549, 0.3235, 0.9611], ["O", 0.4956, 0.5035, 0.6282], ["O", 0.8868, 0.4087, 0.7962], ["Y", 0.3524, 0.6663, 0.8754], ["Y", 0.7614, 0.2622, 0.8283], ["Y", 0.1588, 0.6164, 0.9342], ["O", 0.0634, 0.7019, 0.7868], ["O", 0.8192, 0.1529, 0.6284], ["O", 0.9775, 0.9813, 0.8466], ["Y", 0.1375, 0.0537, 0.6468], ["Mg", 0.0951, 0.5486, 0.7151], ["O", 0.4655, 0.9831, 0.6266], ["Y", 0.824, 0.9463, 0.8798], ["O", 0.1702, 0.8201, 0.958]]}, "definitions": "The barrier for holes is the channel's valence edge less the insulator's, and that for electrons is the insulator's conduction edge less the channel's. By our own rule, the glass's valence edge passes over one filled level for every 20 anions, which in oxides usually puts it 0.2 to 0.7 eV under the highest, and with nitrogen can put it further. Its conduction edge passes over up to as many empty levels that are spread over fewer than ten atoms.", "run_times": ["r²SCAN and HSE06 on the channel's crystal (4 atoms): 11 s on 16 vCPUs (Intel Xeon).", "melt, quench and vibrations of the glass with PET-MAD, 6 runs (108 atoms): 1,664 to 1,764 s each on 4 vCPUs (AMD EPYC).", "r²SCAN relaxation of the glass in the DFT code, 6 runs (108 atoms): 193 to 602 s each on 16 vCPUs (AMD EPYC, Intel Xeon).", "levels of the glass in the DFT code, once with HSE06 and twice with dielectric-dependent PBE0, 6 runs (108 atoms): 225 to 496 s each on 16 vCPUs (AMD EPYC, Intel Xeon).", "melt and quench of the insulator on the channel with PET-MAD, 10 runs (285 atoms): 675 to 1,600 s each on 16 vCPUs (AMD EPYC, Intel Xeon).", "r²SCAN relaxation of the stack in the DFT code, 10 runs (375 atoms): 264 to 811 s each on 16 vCPUs (AMD EPYC, Intel Xeon)."]}